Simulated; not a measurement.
{"formula": "Ba5Ca3", "space_group": "P4/mmm", "property": "electric field gradients and quadrupole couplings", "method": {"name": "r²SCAN", "program": "dft", "known_error": "In our tests on 74 crystals, none a known magnet or with a U, 83 quadrupole couplings lay typically 10% from the measured ones, but small ones can be far off, and in four salts with nearly degenerate d orbitals Fe's Mössbauer splittings were mostly 1.6 to 3 times too large."}, "notes": ["The gradients are those of the magnetic state, whose order, uneven filling of the orbitals or slight distortion can give a site a gradient or an asymmetry that the structure's symmetry forbids."], "caution": "Some of these results are doubtful; see the notes after them.", "values": {"sites": null}, "structure": {"cell": {"a": 4.813, "c": 20.034}, "sites": [["Ba", "1a", 0, 0, 0], ["Ba", "2g", 0, 0, 0.2367], ["Ba", "2h", 0.5, 0.5, 0.3815], ["Ca", "1b", 0, 0, 0.5], ["Ca", "2h", 0.5, 0.5, 0.1186]], "relaxed_in": "r²SCAN", "starting_structure": "a calculated one from the Alexandria database"}, "ground_state": {"method": "r²SCAN", "program": "dft", "energy_above_hull_meV_per_atom": 13, "magnetic_order": "ferromagnetic", "kind_of_order_is_decided_in_this_method": false}, "notes_on_the_results": {"notes": ["The gradients are for atoms at rest. Vzz is the tensor's principal value of largest size, in 10²¹ V/m², and η its asymmetry. C_Q is the size of eQVzz/h, for ¹³⁷Ba, which has spin 3/2 and Q = +236 mb (Stone, IAEA, INDC(NDS)-0833, 2021). A site's number counts its element's sites in the structure's order. None is given as a value, since a gradient at Ba didn't settle.", "The gradient at Ba1 didn't settle, since its Vzz of about −0.34 changes by 0.43 on a coarser mesh of k-points.", "The gradient at Ba2 didn't settle, since its Vzz of about −0.23 changes by 0.64 on a coarser mesh of k-points.", "The gradient at Ba3 didn't settle, since its Vzz of about −0.40 changes by 0.25 on a coarser mesh of k-points.", "Vzz at other sites: Ca1 +0.18, Ca2 +0.17. Vzz at Ca is unsure, since it changes much with the k-points.", "At another element's site that isn't called unsure, a coarser mesh of k-points may change the gradient by up to a quarter, or by 0.04 × 10²¹ V/m² where it is small.", "The remaining notes are on the crystal's structure and ground state.", "The magnetic order is undecided, since no order with opposed spins was tried. DFT often gives a metal weak moments that the real one lacks, so this one's may not be real."]}, "run_times": {"this_property": ["r²SCAN single point with electric field gradients, 2 runs (8 atoms, spin-polarised): 7.4 min (864 k-points) and 9.9 min (392 k-points) on 16 vCPUs (AMD EPYC)."]}}